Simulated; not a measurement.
{"formula": "NaCrO2", "space_group": "R-3m", "property": "magnetic ground state among collinear orders", "method": {"name": "r²SCAN+U (U = 1 eV on Cr)", "program": "dft", "known_error": "On oxides and halides with a U in our tests, it told rightly whether a magnet has a net moment or is an antiferromagnet in 158 of 184, missed measured ordered moments by 0.3 μB on average, and gave an order to 10 of 11 that really have none. Its competing phases and elements may have used one too. Put on one zero, their energies agreed within 0.13 meV per atom in nine of ten, but about one magnetic run in fifty ended in another state."}, "notes": ["The moments are spins alone, and a site's is that within a sphere whose radius is about 0.4 of its atom's shortest bond.", "In our tests on oxides, the gap in r²SCAN with a U missed measured ones by 0.5 eV on average, and was about as often too wide as too narrow."], "caution": "Some of these results are doubtful; see the notes after them.", "values": {"magnetic_order": "antiferromagnetic", "kind_of_order_is_decided_in_this_method": true, "net_moment_μB_per_formula_unit": 0.0, "site_moments_μB": {"Cr": [2.45, -2.45]}, "list_of_orders": [{"order": "the ground state's order (spins opposed in 2/3 of the Cr–Cr pairs at 2.99 Å, 1/3 at 5.18 Å and 1/3 at 5.55 Å)", "energy_meV_per_magnetic_atom": -14.2}, {"order": "spins opposed in 2/3 of the Cr–Cr pairs at 2.99 Å, 1/3 at 5.18 Å and half at 5.55 Å", "energy_meV_per_magnetic_atom": -14.1}, {"order": "spins opposed in 2/3 of the Cr–Cr pairs at 2.99 Å, 1/3 at 5.18 Å and 2/3 at 5.55 Å", "energy_meV_per_magnetic_atom": -14.1}, {"order": "spins opposed in 2/3 of the Cr–Cr pairs at 2.99 Å, 2/3 at 5.18 Å and 1/3 at 5.55 Å", "energy_meV_per_magnetic_atom": -12.6}, {"order": "parallel spins", "energy_meV_per_magnetic_atom": 0}]}, "structure": {"cell": {"a": 2.977, "c": 15.889}, "sites": [["Na", "3a", 0, 0, 0], ["Cr", "3b", 0, 0, 0.5], ["O", "6c", 0, 0, 0.233]], "relaxed_in": "r²SCAN+U (U = 1 eV on Cr)", "starting_structure": "a calculated one from the Materials Project"}, "measured": ["The measured magnetic order is antiferromagnetic, in a 120° spiral, by neutron diffraction, on a powder (quoted by Seki et al., arXiv:0801.3757, 2008).", "A real order can be non-collinear, or repeat over a longer distance than any of the few arrangements that are calculated."], "ground_state": {"method": "r²SCAN+U", "program": "dft", "energy_above_hull_meV_per_atom": 0}, "notes_on_the_results": {"notes": ["By their coarse meshes of k-points, the list's energies can be several meV off.", "Spins are opposed in 2/3 of the Cr–Cr pairs at 2.98 Å. The spins form (110) layers 1.5 Å apart, two up and two down.", "This is the lowest state found from ten collinear starts. The list's distances and energies, per Cr, are from rougher runs with fewer k-points, on the structure relaxed from parallel spins. With the two compared states relaxed and with the full k-points, this state lies 19.2 meV per Cr below parallel spins. The list leaves out further states, from −12.5 up.", "By our own fit to the orders' energies, the Cr–Cr pairs at 2.99 Å favour opposed spins, yet this order has 1/3 of them parallel. So a non-collinear order, which this search leaves out, is likely to be lower on the undistorted crystal, although this order's distortion can make up for that.", "In its magnetic order, a distortion strains the crystal by up to 0.3% and shifts atoms by up to 0.01 Å, which is averaged out in the structure that is given."]}}